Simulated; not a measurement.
{"formula": "Sc2NiOs3", "space_group": "R-3m", "property": "orbital make-up of the electronic states", "method": {"name": "r²SCAN, with Löwdin's projections of the states", "program": "our DFT code", "known_error": "In our tests on 61 crystals, our DFT code and VASP agreed within 0.05 eV on a centre and 1 point on a share nine times in ten, but another choice of orbitals often changes a share by 10 to 60% of itself, and typically moves a centre by 0.1 eV, or by 0.3 for an early metal's d and 0.7 for a metal's p."}, "notes": ["Our DFT code projects the states on free atoms' orbitals, made orthogonal by Löwdin's method, and our own script averages over energy, so counts and shares are approximate.", "A shell's centre is the mean energy of the middle 80% of its filled states, over all its element's atoms, and its marks are the means around their 10% and 90% points. Its count includes its share of the bonds, so a formally empty shell has one too.", "Energies are from the Fermi level, and states are counted down to −12 eV, or −17 for Sc 3d. A shell may have gaps between its marks, so its centre is a mean and needn't be a level. Weight in a distant band can pull a mark far out, and the centre too.", "Densities of states are of both spins, and are converged to about 5%, except beside narrow peaks and in dips. Those at the Fermi level are averaged over about 0.1 eV, so beside a steep edge they take in its tail.", "The rest of the states lies in shells that aren't named, such as most elements' outer s, or in no orbital, as between the atoms. Most metals' empty p shells aren't projected on, so their neighbours' counts and shares take in part of that weight.", "The d shell of Sc is wide enough to take in part of the neighbours' states, so its weight in the filled states and at the Fermi level can be too high.", "These states are calculated without spin–orbit coupling, which would split Os 5d."], "values": {"filled_shells": {"Sc 3d": {"electrons_per_atom": 1.9, "centre_eV": -2.41, "lower_mark_eV": -5.1, "upper_mark_eV": -0.5}, "Ni 3d": {"electrons_per_atom": 8.8, "centre_eV": -2.15, "lower_mark_eV": -4.0, "upper_mark_eV": -0.8}, "Os 5d": {"electrons_per_atom": 7.0, "centre_eV": -3.38, "lower_mark_eV": -5.6, "upper_mark_eV": -0.9}}, "states_at_the_fermi_level_per_eV_per_atom": 0.49, "mean_states_per_eV_per_atom_in_ranges_from_the_fermi_level": {"−1.5 to 0 eV": 0.92, "−0.3 to 0 eV": 0.56, "0 to 0.3 eV": 0.51, "0 to 1.5 eV": 0.89}, "shares_at_the_fermi_level_percent": {"Os 5d": 54, "Sc 3d": 25, "Ni 3d": 10, "the rest": 12}, "states_at_the_fermi_level_per_eV_per_atom_of_its_element": {"Sc 3d": 0.37, "Ni 3d": 0.29, "Os 5d": 0.53}}, "structure": {"cell": {"a": 5.115, "c": 12.531}, "sites": [["Sc", "6c", 0, 0, 0.377], ["Ni", "3a", 0, 0, 0], ["Os", "9d", 0.5, 0, 0.5]], "relaxed_in": "r²SCAN", "starting_structure": "a calculated one from the Alexandria database"}, "ground_state": {"method": "r²SCAN", "program": "our DFT code", "energy_above_hull_meV_per_atom": 0, "magnetic_order": "none"}, "notes_on_the_results": {"notes": ["Within 1.5 eV of the Fermi level the density of states, per eV and atom and averaged over about 0.1 eV, is highest (1.40) at −0.80 eV. Within 1.5 eV of the Fermi level it is lowest (0.41) at the upper end of that range."]}, "run_times": {"this_property": ["Our DFT code, r²SCAN single point with density of states (6 atoms, 9×9×9 k-mesh, 16×16×16 k-mesh for the density of states): 22 s on 16 vCPUs (Intel Xeon)."]}}